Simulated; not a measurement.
{"formula": "Ca4GeP", "space_group": "P4/mmm", "property": "Bader charges", "method": {"name": "r²SCAN, with Bader's analysis of the density", "program": "our DFT code", "known_error": "In our tests on over 100 crystals, our DFT code's and VASP's mean charges of an element differed by 0.01 e in the median, and by about 0.3 e at most, in perchlorates, where our DFT code's match a calculation with all the electrons."}, "notes": ["A Bader charge is not an oxidation state: in a salt it's usually smaller, and in an alloy it also counts how the atoms share the space.", "Our own script averages the atoms' charges, and gives any maximum of the density on a bond between two like atoms of a non-metal or metalloid to those atoms.", "Electrons between the atoms, as in an electride, count as an atom's unless the density has a maximum there."], "values": {"mean_charges_e": {"Ca": 1.32, "Ge": -2.85, "P": -2.41}, "mean_basin_volumes_Å3": {"Ca": 16.6, "Ge": 56.6, "P": 47.5}}, "structure": {"cell": {"a": 4.947, "c": 6.976}, "sites": [["Ca", "4i", 0, 0.5, 0.2527], ["Ge", "1a", 0, 0, 0], ["P", "1d", 0.5, 0.5, 0.5]], "relaxed_in": "r²SCAN", "starting_structure": "a calculated one from the Alexandria database"}, "ground_state": {"method": "r²SCAN", "program": "our DFT code", "energy_above_hull_meV_per_atom": 23, "magnetic_order": "none"}, "run_times": {"this_property": ["Our DFT code, r²SCAN single point with Bader charges (6 atoms, 490 k-points): 11 s on 4 vCPUs (AMD EPYC)."]}}